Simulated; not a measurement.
{"formula": "MgCdBr4", "space_group": "C2/m", "property": "band gap", "method": {"name": "HSE06, without phonons or spin–orbit coupling, but for the values that name the coupling", "program": "dft"}, "notes": ["Coordinates of k are in the reciprocal axes of the conventional cell."], "values": {"band_gap_eV": 4.35, "gap_type": "indirect", "valence_top_at": "zone-boundary point k = (1, 0, −0.5)", "conduction_bottom_at": "Γ", "least_direct_gap_eV": 4.48, "least_direct_gap_at": "Γ", "band_gap_with_spin_orbit_eV": 4.26}, "structure": {"cell": {"a": 14.279, "b": 3.902, "c": 6.785, "beta": 118.46}, "sites": [["Mg", "2a", 0, 0, 0], ["Cd", "2d", 0, 0.5, 0.5], ["Br", "4i", 0.1232, 0, 0.4466], ["Br", "4i", 0.3789, 0, 0.0356]], "relaxed_in": "r²SCAN+rVV10", "starting_structure": "a calculated one from the Alexandria database"}, "ground_state": {"method": "r²SCAN+rVV10", "program": "dft", "energy_above_hull_meV_per_atom": 7, "band_gap_eV": 3.73, "magnetic_order": "none"}, "notes_on_the_results": {"notes": ["The gap with spin–orbit coupling is HSE06's, less the 0.09 eV that the coupling takes from the gap in r²SCAN on this structure."], "on_the_method": {"known_error": "In our tests on ten ionic halides to which it gave 4 to 6 eV, HSE06 was 1.1 to 2.6 eV narrower than the measured band gap."}}, "run_times": {"this_property": ["HSE06 single point with band energies (6 atoms, 36 k-points, bands at 6 k-points): 10 s on 16 vCPUs (Intel Xeon).", "r²SCAN single point, 2 runs (6 atoms): 7 s (60 k-points) and 12 s (240 k-points) on 4 vCPUs (Intel Xeon).", "r²SCAN single point with band energies, 3 runs (6 atoms, 60 k-points): from 11 s (bands at 54 k-points) to 14 s (bands at 126 k-points) on 4 vCPUs (Intel Xeon), summing to 38 s.", "r²SCAN+SOC single point with band energies (6 atoms, 60 k-points, with a search for the band edges over many further k-points): 12 s on 16 vCPUs (Intel Xeon).", "Together these used 9.7 vCPU-minutes.", "Of these, the runs added for a study of the band edges with spin–orbit coupling (methods run: r²SCAN, r²SCAN+SOC) used 7.0 vCPU-minutes.", "A calculation may also rest on runs that weren't added for it."]}}